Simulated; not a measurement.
{"formula": "ReNCl4", "space_group": "I4", "property": "Seebeck coefficient against doping and temperature", "of": {"carriers": "electrons"}, "method": {"name": "Boltzmann equation at a constant relaxation time, on HSE06's bands with spin–orbit coupling, as our own script fitted them to its levels and r²SCAN's", "program": "The DFT code and BoltzTraP2 26.3.1", "known_error": "In our only tests with gaps over 1 eV in r²SCAN, on three oxides and TiCoSb, whose gaps reach 2.2 eV, it fell short of all 14 measured coefficients, typically by a third."}, "notes": ["Each mass is that of one parabolic band with as many electrons and the same conductivity or Seebeck coefficient.", "The values without an axis are for grains of all orientations side by side.", "While one sign of carrier conducts, the coefficient depends on how the relaxation time changes with energy, and not on its length. The second set of values has scattering in proportion to the density of states, which in doped crystals missed measurements by more, nearly always falling short, and sometimes had the wrong sign.", "The highest power factor is sought among the dopings of 10¹⁷ to 10²¹ per cm³ that give the coefficient the carriers' own sign, and leave the Fermi level within 0.5 eV of the gap.", "Doping only moves the Fermi level in the static crystal's bands, which is crude at 10²¹ per cm³. Phonon drag and polarons are left out, and whether the crystal can be so doped or so heated isn't calculated.", "The remaining notes are on the crystal's structure and ground state.", "The gap of a halide in r²SCAN+rVV10 is typically 25 to 35% too narrow, by our tests."], "caution": "The crystal's structure or ground state is in some doubt; see the notes after the results.", "values": {"net_doping_per_cm3": [1e+18, 1e+19, 1e+20, 1e+21], "seebeck_coefficient_microvolt_per_K": {"300 K": [-599, -401, -210, -69], "600 K": [-690, -492, -296, -119], "900 K": [-736, -538, -341, -149]}, "seebeck_coefficient_with_scattering_by_density_of_states_microvolt_per_K": {"300 K": [-545, null, null, -20], "600 K": [-628, -430, -234, -56], "900 K": [-679, -481, -283, -92]}, "seebeck_coefficient_by_axis_microvolt_per_K": {"a": {"300 K": [null, -401, -210, -68], "600 K": [-689, -491, -295, -117], "900 K": [-735, -536, -339, -147]}, "c": {"300 K": [null, null, null, -77], "600 K": [null, null, -305, -132], "900 K": [-747, -549, -352, -162]}}, "conductivity_over_relaxation_time_1e18_per_ohm_m_s": {"300 K": [null, null, 1.3, 9.8], "600 K": [0.01, 0.1, 0.98, 7.8], "900 K": [0.0072, 0.072, 0.7, 5.8]}, "conductivity_over_relaxation_time_by_axis_1e18_per_ohm_m_s": {"a": {"300 K": [null, 0.17, 1.7, 13], "600 K": [0.013, 0.13, 1.3, 10], "900 K": [0.0094, 0.094, 0.92, 7.5]}, "c": {"300 K": [null, null, null, 3.5], "600 K": [null, null, 0.35, 2.9], "900 K": [0.0027, 0.027, 0.26, 2.3]}}, "undoped_seebeck_coefficient_microvolt_per_K": {"900 K": null}, "undoped_seebeck_coefficient_with_scattering_by_density_of_states_microvolt_per_K": {"900 K": -665}, "undoped_seebeck_coefficient_by_axis_microvolt_per_K": {"a": {"900 K": null}, "c": {"900 K": 185}}, "undoped_conductivity_over_relaxation_time_1e18_per_ohm_m_s": {"900 K": 0.00011}, "undoped_conductivity_over_relaxation_time_by_axis_1e18_per_ohm_m_s": {"a": {"900 K": 0.00014}, "c": {"900 K": 4.7e-05}}, "undoped_carriers_of_each_sign_per_cm3": {"900 K": 7800000000000000.0}, "fermi_level_above_the_conduction_band_bottom_eV": {"300 K": [-0.12, -0.06, 0.01, 0.13], "600 K": [-0.3, -0.18, -0.05, 0.1], "900 K": [-0.51, -0.33, -0.15, 0.05]}, "conductivity_mass_in_electron_masses": {"300 K": [null, null, 2.2, 2.9], "600 K": [2.8, 2.8, 2.9, 3.6], "900 K": [3.9, 3.9, 4.0, 4.9]}, "seebeck_mass_in_electron_masses": {"300 K": [null, null, 2.3, 2.4], "600 K": [2.3, 2.3, 2.3, 2.2], "900 K": [2.2, 2.2, 2.2, 2.0]}, "highest_power_factor_over_relaxation_time_1e10_W_per_m_K2_s": {"300 K": null, "600 K": 12, "900 K": 14}, "doping_at_that_power_factor_per_cm3": {"300 K": null, "600 K": 5e+20, "900 K": 6e+20}, "seebeck_coefficient_at_that_power_factor_microvolt_per_K": {"300 K": null, "600 K": -171, "900 K": -190}, "gap_of_these_bands_eV": 1.87}, "structure": {"cell": {"a": 8.216, "c": 4.002}, "sites": [["Re", "2a", 0, 0, 0], ["N", "2a", 0, 0, 0.4161], ["Cl", "8c", 0.0756, 0.7351, 0.9121]], "relaxed_in": "r²SCAN+rVV10", "starting_structure": "a calculated one from the Materials Project"}, "ground_state": {"method": "r²SCAN+rVV10", "program": "dft", "energy_above_hull_meV_per_atom": 108, "magnetic_order": "none"}, "notes_on_the_results": {"notes": ["The bands are r²SCAN's, corrected by a fit to HSE06's own levels at 57 k-points. Near the edges the fit misses a point that is left out of it by about 6 meV, on average.", "The bands have a gap of 1.87 eV, against a gap of 1.14 eV in r²SCAN with spin–orbit coupling.", "Within 0.3 eV of their bottom, the conduction bands have minima at Γ (one valley).", "The sums count the calculated bands' states within 1.2 eV of the band edges, with BoltzTraP2's limit on the Fermi function's argument (fd._FD_XMAX) set to 60. For the second set, our script finds the mean squared velocity at each energy in bins of 0.005 meV, on up to eight randomly shifted k-meshes.", "BoltzTraP2 interpolated the bands from 144 k-points that symmetry leaves distinct, and misses further points near the edges by about 3 meV. As a check, the sums were repeated with those further points in the interpolation, with other random shifts. That changes the given tables of Seebeck coefficients and conductivities by 10% or less, with a coefficient's size taken as at least 86 μV/K and at most 500. Any that it changes by over 10%, or doesn't give, is null, as is an axis's coefficient wherever its conductivity is. So is any mass or power factor that rests on one, or itself changes by over 10%, or whose best doping isn't settled.", "The undoped values hang on the gap, and the coefficient above all on the assumption that electrons and holes have the same relaxation time. At 900 K they hold only for a perfect crystal, since a real one's defects can outnumber so few carriers. At 300 and 600 K so few carriers cross the gap that they aren't given.", "The remaining notes are on the crystal's structure and ground state.", "Learned potentials relaxed some other structures of this formula and put them higher, and DFT didn't calculate them, so one may still be lower."]}, "run_times": {"this_property": ["r²SCAN single point, 2 runs (6 atoms): 7 s (81 k-points) and 12 s (320 k-points) on 4 vCPUs (AMD EPYC).", "r²SCAN single point with band energies, 3 runs (6 atoms, 81 k-points): from 7 s (bands at 32 k-points) to 10 s (bands at 80 k-points) on 4 vCPUs (AMD EPYC), summing to 24 s.", "r²SCAN+SOC single point with band energies, 2 runs (6 atoms, 81 k-points): 8 s (bands at 50 k-points) and 18 s (bands at 168 k-points) on 16 vCPUs (AMD EPYC).", "r²SCAN+SOC single point with band energies, 2 runs (6 atoms, 81 k-points): 15 s (bands at 4 k-points) and 17 s (bands at 9 k-points) on 4 vCPUs (Intel Xeon).", "Gaussian-process model of a hybrid's correction to the bands, 3 runs: 1 to 2 s each on 4 vCPUs (Intel Xeon), summing to 5 s.", "HSE06+SOC single point with band energies, 2 runs (6 atoms, 45 k-points, light settings): 48 s (bands at 20 k-points) and 55 s (bands at 28 k-points) on 16 vCPUs (AMD EPYC).", "BoltzTraP2, band interpolation and Boltzmann transport, 2 runs (6 atoms, 16 bands): 33 s (144 irreducible k-points) and 35 s (184 irreducible k-points) on 4 vCPUs (AMD EPYC).", "BoltzTraP2, band interpolation and search for valleys (6 atoms, 16 bands, 144 irreducible k-points): 4 s on 4 vCPUs (Intel Xeon).", "Together these used 45 vCPU-minutes."]}}